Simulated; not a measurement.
{"material": "Mo on GaSb(001)", "family": "semiconductors under one contact", "design": {"semiconductor": "GaSb", "face": "(001)", "contact": "Mo"}, "name": "Mo on GaSb(001)", "semiconductor": "GaSb", "semiconductor_face": "(001)", "contact": "Mo", "contact_structure": "bcc", "contact_space_group": "Im-3m", "spin": "none, so any magnetic order is left out", "terminating_element": null, "segregated_element": null, "method": "Periodic cells of alternating semiconductor and contact, each with two interfaces and its own orientation of the contact, which takes the strain. The learned potential PET-MAD chose each cell's endings and arrangement. Our DFT code then relaxed all but the semiconductor's middle in r²SCAN (PAW, 480 eV). A barrier joins r²SCAN's Fermi level to the bulk's HSE06 band edges through the electrostatic potential in that middle, with spin–orbit coupling in the valence edge. It and the interface energy are means of the cell's two interfaces. The interface energy is against the bulk semiconductor and the strained contact, whose strain energy is the learned potential's, at the chemical potentials given, and against the pure element for any added atoms. A relaxation has settled once its forces are under 0.12 eV/Å and the next step promises under 0.03 eV, or once they are under 0.35 eV/Å and two steps have gained under 0.03 eV.", "check_against_measurements": {"summary": "The calculated electron barriers were compared with 84 published values, for cleanly laid metals and a few silicides on 16 semiconductors, and their difference between two semiconductors under one contact was 0.42 eV off (root mean square), or 0.38 eV without two partly finished cases. Diamond, SiC, GaN and ZnO were then set aside, as their barriers had been 0.6 to 1.2 eV off in separate checks of changing the contact, and on the other eleven it was 0.30 eV off, against 0.58 eV for predicting none, with barriers that were 0.16 eV too low on average, and nearly 0.4 eV on ZnS, ZnTe and CdTe. The difference between two contacts on one III–V crystal was worse than predicting none, and so was that between two nitrides or other such compounds on Si or Ge. On Ge, counting a later comparison, six of the seven contacts that were calculated under 0.35 eV measure 0.49 to 0.60. The ordered alloys, InAs, GaSb, AlSb, AlP, BP, BAs, BeTe, CdSe, the polar faces of CdS, compound contacts on any of these but Si and Ge, hole barriers, interface energies and the effect of changing the face are unchecked.", "properties": {"electron barrier": {"bar": "missed, with an error in a change of 0.42 eV, against a bar of 0.40 and 1.50 for predicting no change, once two partly finished cases are counted", "least_change_taken_as_resolved": "0.45 eV"}}, "failed": {"a barrier's change between two contacts on one III–V crystal": "an error in a change of 0.22 eV, against a bar of 0.40 and 0.17 for predicting no change", "a barrier's change between two nitrides or other such compounds on Si or Ge": "an error in a change of 0.36 eV, against a bar of 0.40 and 0.26 for predicting no change"}}, "notes": ["every interface is clean and at 0 K; the search lets the outer 3 to 4 Å of each crystal mix, which for a reactive metal can take up most or all of the contact, as that may be only 11 Å thick", "the search is short and can miss the lowest arrangement, and the barriers have no image lowering or band bending", "the k-mesh is shifted to leave out the zone's centre, so states at a band's very edge aren't sampled; a negative barrier means that the Fermi level lies in the band, and its size is rough", "VASP supplied the band edges' small steps from the k-mesh to the true extrema, and the spin–orbit shift"], "caution": "Some of these results are doubtful; see the notes after them.", "electron_barrier_eV": 0.45, "hole_barrier_eV": 0.09, "hse06_band_gap_eV": 0.54, "interface_energy_J_per_m2": 1.24, "values_are": "means over the cells", "cells_without_a_result": 0, "barrier_standard_error_eV": 0.1, "barrier_standard_error_is": "from these cells' scatter", "chemical_potentials_against_the_elements_eV": {"Ga": -0.23, "Sb": -0.23, "Mo": 0.0}, "cells": [{"contact_face": "(100)", "contact_strains_percent": [2.6, 2.6], "area_angstrom2": 94.0, "formula": "Ga44Mo81Sb39", "electron_barrier_eV": 0.52, "hole_barrier_eV": 0.02, "interface_energy_J_per_m2": 1.23, "k_mesh": [4, 4, 1], "largest_force_eV_per_angstrom": 0.047, "relaxation_settled": true, "thickest_mixed_layer_angstrom": 0.0, "contact_atoms": 81, "contact_atoms_over_3.6_angstrom_from_the_semiconductors": 45, "structure_from_the_learned_potential": {"lattice_angstrom": [[4.336, 8.672, 0.0], [-8.672, 4.336, 0.0], [1.874, -4.335, 38.285]], "species": ["Mo", "Mo", "Mo", "Mo", "Mo", "Mo", "Mo", "Mo", "Mo", "Mo", "Mo", "Mo", "Mo", "Mo", "Mo", "Mo", "Mo", "Mo", "Mo", "Mo", "Mo", "Mo", "Mo", "Mo", "Mo", "Mo", "Mo", "Ga", "Ga", "Ga", "Ga", "Ga", "Sb", "Sb", "Sb", "Sb", "Ga", "Ga", "Ga", "Ga", "Ga", "Sb", "Sb", "Sb", "Sb", "Sb", "Ga", "Ga", "Ga", "Ga", "Ga", "Sb", "Sb", "Sb", "Sb", "Sb", "Ga", "Ga", "Ga", "Ga", "Ga", "Sb", "Sb", "Sb", "Sb", "Sb", "Ga", "Ga", "Ga", "Ga", "Ga", "Sb", "Sb", "Sb", "Sb", "Sb", "Ga", "Ga", "Ga", "Ga", "Ga", "Sb", "Sb", "Sb", "Sb", "Sb", "Ga", "Ga", "Ga", "Ga", "Ga", "Sb", "Sb", "Sb", "Sb", "Sb", "Ga", "Ga", "Ga", "Ga", "Ga", "Sb", "Sb", "Sb", "Sb", "Sb", "Ga", "Ga", "Ga", "Ga", "Mo", "Mo", "Mo", "Mo", "Mo", "Mo", "Mo", "Mo", "Mo", "Mo", "Mo", "Mo", "Mo", "Mo", "Mo", "Mo", "Mo", "Mo", "Mo", "Mo", "Mo", "Mo", "Mo", "Mo", "Mo", "Mo", "Mo", "Mo", "Mo", "Mo", "Mo", "Mo", "Mo", "Mo", "Mo", "Mo", "Mo", "Mo", "Mo", "Mo", "Mo", "Mo", "Mo", "Mo", "Mo", "Mo", "Mo", "Mo", "Mo", "Mo", "Mo", "Mo", "Mo", "Mo"], "cartesian_positions_angstrom": [[0.446, 5.875, -15.24], [-6.778, 5.873, -15.246], [-3.89, 11.658, -15.243], [-5.333, 8.762, -15.233], [-0.998, 10.21, -15.236], [1.889, 8.768, -15.231], [-1.001, 2.984, -15.229], [-2.443, 7.32, -15.23], [-3.888, 4.43, -15.197], [2.618, 6.602, -13.651], [1.166, 3.718, -13.629], [-6.046, 3.703, -13.633], [-0.272, 0.803, -13.629], [-3.179, 9.488, -13.627], [-4.615, 6.594, -13.627], [-0.277, 8.052, -13.618], [-1.74, 5.152, -13.618], [-3.157, 2.27, -13.618], [0.439, 5.898, -12.202], [-6.772, 5.889, -12.206], [-5.365, 8.805, -12.182], [-3.905, 11.632, -12.193], [1.924, 8.749, -12.179], [-0.991, 10.235, -12.183], [-1.005, 2.97, -12.171], [-2.47, 7.292, -12.174], [-3.873, 4.42, -12.076], [-3.125, 9.516, -10.726], [-0.319, 8.08, -10.7], [-6.138, 3.696, -10.742], [1.129, 3.7, -10.68], [-0.17, 0.799, -10.693], [-4.684, 6.663, -10.506], [-3.136, 2.16, -10.454], [2.587, 6.611, -10.442], [-1.634, 5.169, -10.407], [0.204, 4.325, -8.407], [-8.013, 4.393, -8.384], [-0.819, 8.595, -8.286], [-3.353, 8.759, -8.244], [-5.388, 4.295, -8.24], [-0.043, 10.815, -6.966], [-4.34, 6.518, -6.971], [-4.312, 10.88, -6.946], [-0.003, 2.17, -6.888], [0.024, 6.499, -6.888], [2.168, 6.504, -5.366], [-2.168, 2.168, -5.366], [-2.168, 6.504, -5.366], [-2.168, 10.84, -5.366], [-6.504, 6.504, -5.366], [2.168, 8.672, -3.833], [-2.168, 4.336, -3.833], [-2.168, 8.672, -3.833], [-6.504, 4.336, -3.833], [-6.504, 8.672, -3.833], [-4.336, 8.672, -2.3], [0.0, 0.0, -2.3], [0.0, 4.336, -2.3], [0.0, 8.672, -2.3], [-4.336, 4.336, -2.3], [-4.336, 10.84, -0.766], [0.0, 2.168, -0.766], [0.0, 6.504, -0.766], [0.0, 10.84, -0.766], [-4.336, 6.504, -0.766], [-2.168, 6.504, 0.766], [-2.168, 10.84, 0.766], [-6.504, 6.504, 0.766], [2.168, 6.504, 0.766], [-2.168, 2.168, 0.766], [-2.168, 8.672, 2.3], [-6.504, 4.336, 2.3], [-6.504, 8.672, 2.3], [2.168, 8.672, 2.3], [-2.168, 4.336, 2.3], [0.0, 4.336, 3.833], [0.0, 8.672, 3.833], [-4.336, 4.336, 3.833], [-4.336, 8.672, 3.833], [0.0, 0.0, 3.833], [0.0, 6.504, 5.366], [0.0, 10.84, 5.366], [-4.336, 6.504, 5.366], [-4.336, 10.84, 5.366], [0.0, 2.168, 5.366], [-6.504, 6.661, 6.949], [2.18, 6.438, 6.934], [-2.176, 2.19, 6.913], [-2.214, 6.452, 6.896], [-2.131, 10.818, 6.86], [-6.457, 4.38, 8.284], [2.195, 8.651, 8.395], [-2.183, 8.645, 8.391], [-2.232, 4.326, 8.519], [-6.441, 8.741, 8.73], [0.018, 7.692, 9.499], [-4.248, 12.274, 9.623], [-0.128, 5.226, 9.9], [-4.071, 9.71, 10.012], [-4.488, 4.317, 10.062], [-4.16, 6.513, 11.933], [0.257, 0.807, 12.008], [-2.768, 2.349, 12.02], [0.037, 8.086, 12.136], [3.005, 6.582, 12.152], [-1.189, 5.118, 12.304], [-2.758, 9.539, 12.333], [-5.581, 3.67, 12.335], [1.562, 3.718, 12.434], [-4.91, 8.716, 13.755], [-2.06, 7.294, 13.758], [-6.308, 5.869, 13.771], [2.337, 8.792, 13.767], [-0.556, 2.918, 13.796], [-3.466, 11.687, 13.818], [-0.561, 10.221, 13.811], [0.877, 5.893, 13.824], [-3.409, 4.45, 13.822], [-2.746, 9.473, 15.243], [-1.294, 5.146, 15.251], [-4.178, 6.598, 15.264], [-2.718, 2.249, 15.26], [-5.612, 3.723, 15.261], [0.158, 0.806, 15.272], [3.045, 6.597, 15.266], [0.152, 8.042, 15.274], [1.617, 3.687, 15.283], [-4.898, 8.763, 16.843], [-2.009, 7.322, 16.842], [-6.344, 5.87, 16.852], [2.325, 8.764, 16.843], [-0.563, 2.982, 16.859], [-3.456, 4.426, 16.863], [-0.566, 10.208, 16.859], [-3.456, 11.648, 16.866], [0.882, 5.872, 16.865], [-5.624, 3.7, 18.384], [-2.734, 2.261, 18.385], [0.158, 0.812, 18.39], [-2.733, 9.489, 18.378], [0.156, 8.041, 18.388], [3.048, 6.594, 18.386], [-4.177, 6.595, 18.385], [-1.285, 5.149, 18.38], [1.602, 3.707, 18.391], [-3.458, 11.656, 19.958], [-0.565, 10.209, 19.952], [2.324, 8.764, 19.96], [-4.903, 8.766, 19.953], [-2.011, 7.319, 19.948], [0.88, 5.874, 19.956], [-6.349, 5.873, 19.952], [-3.457, 4.427, 19.956], [-0.567, 2.981, 19.957], [3.045, 6.597, 21.532], [-2.734, 9.491, 21.528], [0.156, 8.042, 21.531], [1.598, 3.708, 21.535], [-4.183, 6.598, 21.519], [-1.288, 5.152, 21.529], [0.155, 0.817, 21.535], [-5.629, 3.706, 21.532], [-2.736, 2.261, 21.529]]}, "structure_relaxed_in_r2scan": {"lattice_angstrom": [[4.336, 8.672, 0.0], [-8.672, 4.336, 0.0], [1.893, -4.351, 38.154]], "species": ["Mo", "Mo", "Mo", "Mo", "Mo", "Mo", "Mo", "Mo", "Mo", "Mo", "Mo", "Mo", "Mo", "Mo", "Mo", "Mo", "Mo", "Mo", "Mo", "Mo", "Mo", "Mo", "Mo", "Mo", "Mo", "Mo", "Mo", "Ga", "Ga", "Ga", "Ga", "Ga", "Sb", "Sb", "Sb", "Sb", "Ga", "Ga", "Ga", "Ga", "Ga", "Sb", "Sb", "Sb", "Sb", "Sb", "Ga", "Ga", "Ga", "Ga", "Ga", "Sb", "Sb", "Sb", "Sb", "Sb", "Ga", "Ga", "Ga", "Ga", "Ga", "Sb", "Sb", "Sb", "Sb", "Sb", "Ga", "Ga", "Ga", "Ga", "Ga", "Sb", "Sb", "Sb", "Sb", "Sb", "Ga", "Ga", "Ga", "Ga", "Ga", "Sb", "Sb", "Sb", "Sb", "Sb", "Ga", "Ga", "Ga", "Ga", "Ga", "Sb", "Sb", "Sb", "Sb", "Sb", "Ga", "Ga", "Ga", "Ga", "Ga", "Sb", "Sb", "Sb", "Sb", "Sb", "Ga", "Ga", "Ga", "Ga", "Mo", "Mo", "Mo", "Mo", "Mo", "Mo", "Mo", "Mo", "Mo", "Mo", "Mo", "Mo", "Mo", "Mo", "Mo", "Mo", "Mo", "Mo", "Mo", "Mo", "Mo", "Mo", "Mo", "Mo", "Mo", "Mo", "Mo", "Mo", "Mo", "Mo", "Mo", "Mo", "Mo", "Mo", "Mo", "Mo", "Mo", "Mo", "Mo", "Mo", "Mo", "Mo", "Mo", "Mo", "Mo", "Mo", "Mo", "Mo", "Mo", "Mo", "Mo", "Mo", "Mo", "Mo"], "cartesian_positions_angstrom": [[0.43, 5.896, -15.184], [-6.796, 5.898, -15.189], [-3.912, 11.682, -15.181], [-5.346, 8.786, -15.176], [-1.013, 10.233, -15.17], [1.875, 8.792, -15.172], [-1.025, 3.008, -15.171], [-2.465, 7.34, -15.163], [-3.905, 4.455, -15.137], [2.604, 6.624, -13.622], [1.151, 3.746, -13.626], [-6.066, 3.722, -13.618], [-0.283, 0.828, -13.629], [-3.189, 9.516, -13.619], [-4.633, 6.617, -13.598], [-0.305, 8.077, -13.604], [-1.762, 5.174, -13.587], [-3.185, 2.288, -13.586], [0.424, 5.926, -12.236], [-6.796, 5.913, -12.235], [-5.372, 8.834, -12.198], [-3.92, 11.658, -12.186], [1.904, 8.773, -12.207], [-1.007, 10.258, -12.181], [-1.018, 2.998, -12.202], [-2.502, 7.314, -12.17], [-3.9, 4.435, -12.065], [-3.138, 9.541, -10.712], [-0.322, 8.102, -10.699], [-6.156, 3.715, -10.702], [1.134, 3.721, -10.668], [-0.203, 0.842, -10.704], [-4.739, 6.684, -10.481], [-3.106, 2.178, -10.412], [2.542, 6.622, -10.415], [-1.62, 5.178, -10.413], [0.311, 4.296, -8.404], [-8.06, 4.398, -8.448], [-0.764, 8.56, -8.303], [-3.336, 8.751, -8.243], [-5.304, 4.288, -8.261], [-0.026, 10.792, -6.968], [-4.339, 6.515, -6.96], [-4.329, 10.882, -6.974], [-0.0, 2.154, -6.876], [0.029, 6.466, -6.878], [2.168, 6.504, -5.366], [-2.168, 2.168, -5.366], [-2.168, 6.504, -5.366], [-2.168, 10.84, -5.366], [-6.504, 6.504, -5.366], [2.168, 8.672, -3.833], [-2.168, 4.336, -3.833], [-2.168, 8.672, -3.833], [-6.504, 4.336, -3.833], [-6.504, 8.672, -3.833], [-4.336, 8.672, -2.3], [0.0, 0.0, -2.3], [0.0, 4.336, -2.3], [0.0, 8.672, -2.3], [-4.336, 4.336, -2.3], [-4.336, 10.84, -0.766], [0.0, 2.168, -0.766], [0.0, 6.504, -0.766], [0.0, 10.84, -0.766], [-4.336, 6.504, -0.766], [-2.168, 6.504, 0.766], [-2.168, 10.84, 0.766], [-6.504, 6.504, 0.766], [2.168, 6.504, 0.766], [-2.168, 2.168, 0.766], [-2.168, 8.672, 2.3], [-6.504, 4.336, 2.3], [-6.504, 8.672, 2.3], [2.168, 8.672, 2.3], [-2.168, 4.336, 2.3], [0.0, 4.336, 3.833], [0.0, 8.672, 3.833], [-4.336, 4.336, 3.833], [-4.336, 8.672, 3.833], [0.0, 0.0, 3.833], [0.0, 6.504, 5.366], [0.0, 10.84, 5.366], [-4.336, 6.504, 5.366], [-4.336, 10.84, 5.366], [0.0, 2.168, 5.366], [-6.501, 6.671, 6.947], [2.18, 6.443, 6.932], [-2.176, 2.183, 6.916], [-2.206, 6.442, 6.895], [-2.13, 10.817, 6.861], [-6.474, 4.392, 8.286], [2.208, 8.656, 8.415], [-2.149, 8.634, 8.384], [-2.253, 4.312, 8.532], [-6.414, 8.748, 8.737], [0.038, 7.699, 9.522], [-4.24, 12.302, 9.674], [-0.124, 5.204, 9.913], [-4.023, 9.706, 9.999], [-4.516, 4.318, 10.083], [-4.138, 6.519, 11.982], [0.25, 0.808, 12.033], [-2.804, 2.351, 12.026], [0.016, 8.106, 12.159], [3.003, 6.593, 12.157], [-1.199, 5.106, 12.303], [-2.747, 9.583, 12.306], [-5.596, 3.633, 12.294], [1.532, 3.722, 12.48], [-4.913, 8.74, 13.784], [-2.055, 7.303, 13.82], [-6.312, 5.87, 13.804], [2.321, 8.794, 13.804], [-0.584, 2.927, 13.842], [-3.484, 11.692, 13.859], [-0.564, 10.224, 13.867], [0.866, 5.914, 13.858], [-3.42, 4.454, 13.868], [-2.76, 9.49, 15.254], [-1.288, 5.143, 15.267], [-4.194, 6.609, 15.251], [-2.727, 2.256, 15.258], [-5.618, 3.733, 15.264], [0.155, 0.821, 15.266], [3.036, 6.597, 15.257], [0.146, 8.043, 15.27], [1.613, 3.701, 15.294], [-4.898, 8.772, 16.82], [-2.012, 7.329, 16.824], [-6.349, 5.874, 16.827], [2.324, 8.769, 16.822], [-0.57, 2.986, 16.841], [-3.458, 4.434, 16.832], [-0.566, 10.215, 16.829], [-3.462, 11.657, 16.835], [0.877, 5.873, 16.844], [-5.627, 3.715, 18.358], [-2.734, 2.261, 18.36], [0.154, 0.819, 18.364], [-2.742, 9.498, 18.352], [0.154, 8.046, 18.352], [3.04, 6.607, 18.36], [-4.179, 6.606, 18.35], [-1.287, 5.159, 18.358], [1.602, 3.714, 18.372], [-3.462, 11.665, 19.908], [-0.563, 10.216, 19.898], [2.322, 8.773, 19.914], [-4.906, 8.772, 19.901], [-2.015, 7.325, 19.899], [0.878, 5.887, 19.911], [-6.349, 5.886, 19.9], [-3.457, 4.439, 19.902], [-0.57, 2.989, 19.912], [3.045, 6.603, 21.457], [-2.732, 9.496, 21.437], [0.161, 8.051, 21.445], [1.595, 3.709, 21.458], [-4.183, 6.608, 21.44], [-1.292, 5.153, 21.444], [0.146, 0.821, 21.466], [-5.631, 3.719, 21.44], [-2.738, 2.267, 21.451]]}}, {"contact_face": "(100)", "contact_strains_percent": [-2.7, -2.7], "area_angstrom2": 37.6, "formula": "Ga15Mo32Sb17", "electron_barrier_eV": 0.71, "hole_barrier_eV": -0.17, "interface_energy_J_per_m2": 1.06, "rough_electron_barriers_at_the_semiconductors_upper_and_lower_faces_from_the_field_in_its_middle_eV": [0.34, 1.07], "k_mesh": [4, 4, 1], "largest_force_eV_per_angstrom": 0.196, "relaxation_settled": true, "thickest_mixed_layer_angstrom": 0.0, "contact_atoms": 32, "contact_atoms_over_3.6_angstrom_from_the_semiconductors": 16, "structure_from_the_learned_potential": {"lattice_angstrom": [[4.336, 4.336, 0.0], [-4.336, 4.336, 0.0], [-4.237, 0.002, 36.489]], "species": ["Mo", "Mo", "Mo", "Mo", "Mo", "Mo", "Mo", "Mo", "Mo", "Mo", "Mo", "Mo", "Ga", "Sb", "Sb", "Sb", "Ga", "Ga", "Sb", "Sb", "Ga", "Ga", "Sb", "Sb", "Ga", "Ga", "Sb", "Sb", "Ga", "Ga", "Sb", "Sb", "Ga", "Ga", "Sb", "Sb", "Ga", "Ga", "Sb", "Sb", "Sb", "Sb", "Ga", "Ga", "Mo", "Mo", "Mo", "Mo", "Mo", "Mo", "Mo", "Mo", "Mo", "Mo", "Mo", "Mo", "Mo", "Mo", "Mo", "Mo", "Mo", "Mo", "Mo", "Mo"], "cartesian_positions_angstrom": [[-2.266, 4.34, -15.76], [-0.098, 6.508, -15.751], [-0.098, 2.173, -15.752], [2.07, 4.34, -15.751], [2.069, 6.509, -14.124], [2.069, 2.175, -14.121], [-0.097, 4.342, -14.117], [4.238, 4.342, -14.107], [-2.264, 4.339, -12.601], [-0.104, 6.503, -12.574], [-0.106, 2.178, -12.576], [2.056, 4.34, -12.574], [-0.115, 4.344, -10.837], [4.241, 4.347, -10.707], [2.064, 2.178, -10.654], [2.061, 6.514, -10.652], [-0.82, 4.339, -8.385], [-3.402, 4.342, -8.084], [-0.002, 2.226, -6.908], [-0.002, 6.456, -6.911], [-2.168, 2.168, -5.366], [2.168, 2.168, -5.366], [-2.168, 4.336, -3.833], [2.168, 4.336, -3.833], [0.0, 0.0, -2.3], [0.0, 4.336, -2.3], [0.0, 2.168, -0.766], [0.0, 6.504, -0.766], [-2.168, 2.168, 0.766], [2.168, 2.168, 0.766], [-2.168, 4.336, 2.3], [2.168, 4.336, 2.3], [0.0, 0.0, 3.833], [0.0, 4.336, 3.833], [0.0, 2.168, 5.366], [0.0, 6.504, 5.366], [-2.168, 2.166, 6.937], [2.168, 2.168, 6.937], [-1.521, 4.336, 8.386], [1.52, 4.336, 8.388], [0.002, 6.55, 10.823], [0.002, 2.131, 10.826], [-2.134, 4.34, 11.136], [2.143, 4.34, 11.14], [-2.165, 6.505, 12.752], [-2.166, 2.17, 12.752], [-4.331, 4.338, 12.764], [0.004, 4.338, 12.77], [-2.167, 4.341, 14.297], [2.172, 4.341, 14.296], [0.002, 2.174, 14.315], [0.003, 6.508, 14.315], [0.002, 0.005, 15.941], [-2.166, 6.509, 15.939], [-2.166, 2.172, 15.939], [0.002, 4.34, 15.946], [0.003, 6.51, 17.512], [2.171, 4.341, 17.504], [-2.164, 4.341, 17.506], [0.003, 2.173, 17.512], [-2.167, 6.51, 19.164], [0.001, 4.342, 19.172], [-4.334, 4.342, 19.169], [-2.166, 2.175, 19.164]]}, "structure_relaxed_in_r2scan": {"lattice_angstrom": [[4.336, 4.336, 0.0], [-4.336, 4.336, 0.0], [-4.217, -0.006, 36.441]], "species": ["Mo", "Mo", "Mo", "Mo", "Mo", "Mo", "Mo", "Mo", "Mo", "Mo", "Mo", "Mo", "Ga", "Sb", "Sb", "Sb", "Ga", "Ga", "Sb", "Sb", "Ga", "Ga", "Sb", "Sb", "Ga", "Ga", "Sb", "Sb", "Ga", "Ga", "Sb", "Sb", "Ga", "Ga", "Sb", "Sb", "Ga", "Ga", "Sb", "Sb", "Sb", "Sb", "Ga", "Ga", "Mo", "Mo", "Mo", "Mo", "Mo", "Mo", "Mo", "Mo", "Mo", "Mo", "Mo", "Mo", "Mo", "Mo", "Mo", "Mo", "Mo", "Mo", "Mo", "Mo"], "cartesian_positions_angstrom": [[-2.29, 4.34, -15.741], [-0.122, 6.509, -15.727], [-0.122, 2.172, -15.727], [2.046, 4.34, -15.74], [2.046, 6.509, -14.139], [2.046, 2.172, -14.139], [-0.123, 4.34, -14.128], [4.216, 4.34, -14.132], [-2.287, 4.34, -12.584], [-0.123, 6.51, -12.556], [-0.123, 2.171, -12.556], [2.041, 4.34, -12.582], [-0.122, 4.34, -10.761], [4.226, 4.34, -10.636], [2.046, 2.198, -10.607], [2.046, 6.483, -10.607], [-0.711, 4.339, -8.34], [-3.267, 4.338, -7.968], [-0.002, 2.199, -6.896], [-0.002, 6.478, -6.896], [-2.168, 2.168, -5.366], [2.168, 2.168, -5.366], [-2.168, 4.336, -3.833], [2.168, 4.336, -3.833], [0.0, 0.0, -2.3], [0.0, 4.336, -2.3], [0.0, 2.168, -0.766], [0.0, 6.504, -0.766], [-2.168, 2.168, 0.766], [2.168, 2.168, 0.766], [-2.168, 4.336, 2.3], [2.168, 4.336, 2.3], [0.0, 0.0, 3.833], [0.0, 4.336, 3.833], [0.0, 2.168, 5.366], [0.0, 6.504, 5.366], [-2.168, 2.167, 6.921], [2.168, 2.167, 6.921], [-1.52, 4.335, 8.352], [1.519, 4.335, 8.352], [-0.002, 6.565, 10.765], [-0.002, 2.104, 10.765], [-2.142, 4.335, 11.011], [2.139, 4.335, 11.014], [-2.17, 6.502, 12.695], [-2.169, 2.168, 12.695], [-4.336, 4.335, 12.713], [-0.003, 4.335, 12.708], [-2.17, 4.334, 14.265], [2.167, 4.334, 14.263], [-0.002, 2.17, 14.273], [-0.002, 6.499, 14.273], [-0.002, -0.002, 15.868], [-2.17, 6.503, 15.861], [-2.17, 2.166, 15.861], [-0.001, 4.334, 15.866], [-0.002, 6.503, 17.487], [2.166, 4.334, 17.473], [-2.169, 4.334, 17.472], [-0.002, 2.166, 17.487], [-2.17, 6.502, 19.088], [-0.001, 4.334, 19.101], [-4.338, 4.334, 19.101], [-2.17, 2.167, 19.088]]}}, {"contact_face": "(211)", "contact_strains_percent": [5.9, -2.7], "area_angstrom2": 75.2, "formula": "Ga34Mo60Sb34", "electron_barrier_eV": 0.31, "hole_barrier_eV": 0.22, "interface_energy_J_per_m2": 1.28, "rough_electron_barriers_at_the_semiconductors_upper_and_lower_faces_from_the_field_in_its_middle_eV": [0.42, 0.2], "k_mesh": [4, 4, 1], "largest_force_eV_per_angstrom": 0.08, "relaxation_settled": true, "thickest_mixed_layer_angstrom": 0.0, "contact_atoms": 60, "contact_atoms_over_3.6_angstrom_from_the_semiconductors": 36, "structure_from_the_learned_potential": {"lattice_angstrom": [[8.672, 0.0, 0.0], [0.0, 8.672, 0.0], [3.487, -1.886, 37.303]], "species": ["Mo", "Mo", "Mo", "Mo", "Mo", "Mo", "Mo", "Mo", "Mo", "Mo", "Mo", "Mo", "Mo", "Mo", "Mo", "Mo", "Mo", "Mo", "Ga", "Ga", "Ga", "Ga", "Sb", "Sb", "Sb", "Sb", "Sb", "Sb", "Ga", "Ga", "Ga", "Ga", "Sb", "Sb", "Sb", "Sb", "Ga", "Ga", "Ga", "Ga", "Sb", "Sb", "Sb", "Sb", "Ga", "Ga", "Ga", "Ga", "Sb", "Sb", "Sb", "Sb", "Ga", "Ga", "Ga", "Ga", "Sb", "Sb", "Sb", "Sb", "Ga", "Ga", "Ga", "Ga", "Sb", "Sb", "Sb", "Sb", "Ga", "Ga", "Ga", "Ga", "Sb", "Sb", "Sb", "Sb", "Ga", "Ga", "Ga", "Ga", "Sb", "Sb", "Sb", "Sb", "Ga", "Ga", "Mo", "Mo", "Mo", "Mo", "Mo", "Mo", "Mo", "Mo", "Mo", "Mo", "Mo", "Mo", "Mo", "Mo", "Mo", "Mo", "Mo", "Mo", "Mo", "Mo", "Mo", "Mo", "Mo", "Mo", "Mo", "Mo", "Mo", "Mo", "Mo", "Mo", "Mo", "Mo", "Mo", "Mo", "Mo", "Mo", "Mo", "Mo", "Mo", "Mo", "Mo", "Mo"], "cartesian_positions_angstrom": [[6.151, 8.384, -15.494], [6.151, 4.048, -15.494], [0.339, 8.382, -15.475], [0.339, 4.046, -15.475], [3.242, 4.042, -15.475], [3.242, 8.378, -15.475], [5.144, 6.208, -14.287], [5.144, 1.872, -14.287], [8.016, 6.222, -14.256], [8.016, 1.886, -14.256], [2.234, 6.213, -14.232], [2.234, 1.877, -14.232], [4.216, 4.03, -13.053], [4.216, 8.366, -13.053], [1.427, 4.061, -12.91], [1.427, 8.397, -12.91], [7.056, 4.046, -12.904], [7.056, 8.382, -12.904], [3.043, 6.289, -11.774], [3.043, 1.953, -11.774], [5.683, 6.304, -11.769], [5.683, 1.968, -11.769], [8.659, 6.29, -11.594], [8.659, 1.954, -11.594], [2.217, 8.658, -10.054], [2.217, 4.322, -10.054], [6.464, 4.375, -10.026], [6.464, 0.039, -10.026], [0.012, 4.468, -8.458], [0.012, 0.132, -8.458], [4.338, 8.538, -8.441], [4.338, 4.202, -8.441], [4.335, 6.397, -6.912], [4.335, 2.06, -6.912], [0.002, 6.614, -6.915], [0.002, 2.278, -6.915], [6.504, 2.168, -5.366], [6.504, 6.504, -5.366], [2.168, 2.168, -5.366], [2.168, 6.504, -5.366], [6.504, 4.336, -3.833], [6.504, 8.672, -3.833], [2.168, 4.336, -3.833], [2.168, 8.672, -3.833], [0.0, 0.0, -2.3], [0.0, 4.336, -2.3], [4.336, 0.0, -2.3], [4.336, 4.336, -2.3], [0.0, 2.168, -0.766], [0.0, 6.504, -0.766], [4.336, 2.168, -0.766], [4.336, 6.504, -0.766], [2.168, 6.504, 0.766], [2.168, 2.168, 0.766], [6.504, 6.504, 0.766], [6.504, 2.168, 0.766], [2.168, 8.672, 2.3], [2.168, 4.336, 2.3], [6.504, 8.672, 2.3], [6.504, 4.336, 2.3], [4.336, 4.336, 3.833], [4.336, 0.0, 3.833], [0.0, 4.336, 3.833], [0.0, 0.0, 3.833], [4.336, 6.504, 5.366], [4.336, 2.168, 5.366], [0.0, 6.504, 5.366], [0.0, 2.168, 5.366], [6.515, 2.171, 6.893], [6.515, 6.507, 6.893], [2.154, 2.167, 6.919], [2.154, 6.503, 6.92], [6.586, 4.34, 8.427], [6.586, 8.675, 8.427], [2.13, 8.672, 8.476], [2.13, 4.333, 8.476], [4.396, 8.666, 10.0], [4.396, 4.329, 10.0], [8.699, 4.338, 10.152], [8.699, 0.002, 10.152], [6.204, 6.498, 11.445], [6.204, 2.162, 11.446], [3.088, 6.497, 11.454], [3.088, 2.16, 11.454], [8.971, 6.5, 11.649], [8.971, 2.164, 11.649], [4.698, 4.33, 12.804], [4.698, 8.666, 12.804], [1.839, 8.664, 13.007], [1.839, 4.328, 13.007], [7.716, 8.663, 12.895], [7.716, 4.326, 12.895], [6.717, 6.494, 14.169], [6.717, 2.158, 14.169], [3.844, 6.496, 14.155], [3.844, 2.16, 14.155], [0.93, 6.494, 14.202], [0.93, 2.158, 14.202], [2.84, 4.327, 15.388], [2.84, 8.663, 15.388], [8.592, 8.663, 15.424], [8.592, 4.327, 15.424], [5.728, 4.328, 15.404], [5.728, 8.664, 15.404], [4.788, 6.495, 16.692], [4.788, 2.159, 16.692], [1.902, 6.494, 16.695], [1.902, 2.158, 16.695], [7.676, 6.494, 16.696], [7.676, 2.158, 16.696], [3.814, 4.327, 17.987], [3.814, 8.663, 17.987], [0.924, 4.326, 17.981], [0.924, 8.662, 17.981], [6.694, 4.326, 17.965], [6.694, 8.662, 17.965], [2.868, 2.159, 19.262], [2.868, 6.495, 19.262], [8.638, 2.158, 19.25], [8.638, 6.494, 19.25], [5.752, 2.158, 19.244], [5.752, 6.495, 19.244], [1.884, 8.663, 20.532], [1.884, 4.327, 20.532], [7.667, 8.661, 20.547], [7.667, 4.325, 20.547], [4.776, 8.663, 20.548], [4.776, 4.327, 20.548]]}, "structure_relaxed_in_r2scan": {"lattice_angstrom": [[8.672, 0.0, 0.0], [0.0, 8.672, 0.0], [3.465, -2.063, 37.186]], "species": ["Mo", "Mo", "Mo", "Mo", "Mo", "Mo", "Mo", "Mo", "Mo", "Mo", "Mo", "Mo", "Mo", "Mo", "Mo", "Mo", "Mo", "Mo", "Ga", "Ga", "Ga", "Ga", "Sb", "Sb", "Sb", "Sb", "Sb", "Sb", "Ga", "Ga", "Ga", "Ga", "Sb", "Sb", "Sb", "Sb", "Ga", "Ga", "Ga", "Ga", "Sb", "Sb", "Sb", "Sb", "Ga", "Ga", "Ga", "Ga", "Sb", "Sb", "Sb", "Sb", "Ga", "Ga", "Ga", "Ga", "Sb", "Sb", "Sb", "Sb", "Ga", "Ga", "Ga", "Ga", "Sb", "Sb", "Sb", "Sb", "Ga", "Ga", "Ga", "Ga", "Sb", "Sb", "Sb", "Sb", "Ga", "Ga", "Ga", "Ga", "Sb", "Sb", "Sb", "Sb", "Ga", "Ga", "Mo", "Mo", "Mo", "Mo", "Mo", "Mo", "Mo", "Mo", "Mo", "Mo", "Mo", "Mo", "Mo", "Mo", "Mo", "Mo", "Mo", "Mo", "Mo", "Mo", "Mo", "Mo", "Mo", "Mo", "Mo", "Mo", "Mo", "Mo", "Mo", "Mo", "Mo", "Mo", "Mo", "Mo", "Mo", "Mo", "Mo", "Mo", "Mo", "Mo", "Mo", "Mo"], "cartesian_positions_angstrom": [[6.188, 8.567, -15.474], [6.188, 4.231, -15.474], [0.392, 8.567, -15.47], [0.392, 4.231, -15.47], [3.284, 4.233, -15.446], [3.284, 8.569, -15.446], [5.196, 6.4, -14.208], [5.196, 2.064, -14.208], [8.057, 6.404, -14.231], [8.057, 2.068, -14.231], [2.276, 6.394, -14.197], [2.276, 2.058, -14.197], [4.302, 4.222, -13.053], [4.302, 8.558, -13.053], [1.524, 4.242, -12.888], [1.524, 8.578, -12.888], [7.166, 4.241, -12.922], [7.166, 8.577, -12.922], [3.139, 6.416, -11.69], [3.139, 2.08, -11.69], [5.721, 6.435, -11.621], [5.721, 2.099, -11.621], [8.75, 6.412, -11.578], [8.75, 2.076, -11.578], [2.205, 8.618, -10.056], [2.205, 4.282, -10.056], [6.475, 4.3, -10.03], [6.475, -0.036, -10.03], [0.008, 4.345, -8.462], [0.008, 0.009, -8.462], [4.338, 8.626, -8.46], [4.338, 4.29, -8.46], [4.33, 6.466, -6.915], [4.33, 2.13, -6.915], [-0.002, 6.51, -6.907], [-0.002, 2.174, -6.907], [6.504, 2.168, -5.366], [6.504, 6.504, -5.366], [2.168, 2.168, -5.366], [2.168, 6.504, -5.366], [6.504, 4.336, -3.833], [6.504, 8.672, -3.833], [2.168, 4.336, -3.833], [2.168, 8.672, -3.833], [0.0, 0.0, -2.3], [0.0, 4.336, -2.3], [4.336, 0.0, -2.3], [4.336, 4.336, -2.3], [0.0, 2.168, -0.766], [0.0, 6.504, -0.766], [4.336, 2.168, -0.766], [4.336, 6.504, -0.766], [2.168, 6.504, 0.766], [2.168, 2.168, 0.766], [6.504, 6.504, 0.766], [6.504, 2.168, 0.766], [2.168, 8.672, 2.3], [2.168, 4.336, 2.3], [6.504, 8.672, 2.3], [6.504, 4.336, 2.3], [4.336, 4.336, 3.833], [4.336, 0.0, 3.833], [0.0, 4.336, 3.833], [0.0, 0.0, 3.833], [4.336, 6.504, 5.366], [4.336, 2.168, 5.366], [0.0, 6.504, 5.366], [0.0, 2.168, 5.366], [6.51, 2.168, 6.872], [6.51, 6.504, 6.872], [2.159, 2.167, 6.952], [2.159, 6.503, 6.952], [6.59, 4.336, 8.378], [6.59, 8.672, 8.378], [2.156, 8.671, 8.536], [2.156, 4.335, 8.536], [4.47, 8.673, 10.029], [4.47, 4.337, 10.029], [8.633, 4.336, 10.172], [8.633, -0.0, 10.172], [6.121, 6.505, 11.429], [6.121, 2.169, 11.429], [2.966, 6.504, 11.543], [2.966, 2.167, 11.543], [8.892, 6.505, 11.649], [8.891, 2.168, 11.649], [4.621, 4.333, 12.8], [4.621, 8.669, 12.8], [1.791, 8.672, 13.052], [1.791, 4.336, 13.052], [7.662, 8.673, 12.894], [7.662, 4.337, 12.894], [6.69, 6.503, 14.139], [6.69, 2.167, 14.139], [3.816, 6.504, 14.188], [3.816, 2.168, 14.188], [0.908, 6.503, 14.216], [0.908, 2.167, 14.216], [2.808, 4.334, 15.426], [2.808, 8.67, 15.426], [8.558, 8.672, 15.447], [8.558, 4.335, 15.447], [5.691, 4.335, 15.4], [5.691, 8.671, 15.4], [4.777, 6.502, 16.658], [4.777, 2.166, 16.658], [1.878, 6.503, 16.68], [1.878, 2.167, 16.68], [7.656, 6.503, 16.648], [7.656, 2.167, 16.648], [3.806, 4.335, 17.958], [3.806, 8.672, 17.958], [0.9, 4.335, 17.96], [0.9, 8.671, 17.96], [6.675, 4.336, 17.95], [6.675, 8.672, 17.95], [2.876, 2.168, 19.206], [2.876, 6.504, 19.206], [8.635, 2.169, 19.2], [8.635, 6.505, 19.2], [5.758, 2.166, 19.192], [5.758, 6.502, 19.192], [1.88, 8.675, 20.49], [1.88, 4.338, 20.49], [7.663, 8.672, 20.492], [7.663, 4.336, 20.492], [4.787, 8.675, 20.492], [4.787, 4.339, 20.492]]}}, {"contact_face": "(110)", "contact_strains_percent": [3.2, -2.7], "area_angstrom2": 56.4, "formula": "Ga24Mo44Sb21", "electron_barrier_eV": 0.26, "hole_barrier_eV": 0.27, "interface_energy_J_per_m2": 1.41, "depth_of_the_deepest_atom_whose_bonding_differs_from_the_bulks_angstrom": 4.5, "k_mesh": [6, 4, 1], "largest_force_eV_per_angstrom": 0.069, "relaxation_settled": true, "thickest_mixed_layer_angstrom": 0.2, "contact_atoms": 44, "contact_atoms_over_3.6_angstrom_from_the_semiconductors": 20, "structure_from_the_learned_potential": {"lattice_angstrom": [[4.336, 4.336, 0.0], [-8.672, 4.336, 0.0], [-3.987, -0.538, 34.466]], "species": ["Mo", "Mo", "Mo", "Mo", "Mo", "Mo", "Mo", "Mo", "Ga", "Mo", "Mo", "Mo", "Mo", "Ga", "Ga", "Mo", "Ga", "Sb", "Sb", "Sb", "Ga", "Ga", "Ga", "Sb", "Sb", "Sb", "Ga", "Ga", "Ga", "Sb", "Sb", "Sb", "Ga", "Ga", "Ga", "Sb", "Sb", "Sb", "Ga", "Ga", "Ga", "Sb", "Sb", "Sb", "Ga", "Ga", "Ga", "Sb", "Sb", "Sb", "Ga", "Ga", "Ga", "Sb", "Sb", "Sb", "Ga", "Mo", "Mo", "Mo", "Mo", "Ga", "Mo", "Mo", "Mo", "Mo", "Mo", "Mo", "Mo", "Mo", "Mo", "Mo", "Mo", "Mo", "Mo", "Mo", "Mo", "Mo", "Mo", "Mo", "Mo", "Mo", "Mo", "Mo", "Mo", "Mo", "Mo", "Mo", "Mo"], "cartesian_positions_angstrom": [[-1.65, 4.033, -14.746], [-1.094, 1.332, -14.714], [0.533, 6.23, -14.717], [1.06, 3.521, -14.659], [-4.388, 4.602, -14.623], [-4.894, 7.27, -14.606], [-2.17, 6.726, -14.573], [-7.102, 5.131, -14.563], [-0.574, 5.083, -12.606], [2.185, 4.688, -12.549], [-2.642, 3.046, -12.553], [-5.373, 3.482, -12.464], [-3.85, 8.315, -12.448], [-0.04, 2.284, -12.421], [-3.482, 5.71, -12.286], [-6.102, 6.232, -12.32], [0.76, 5.968, -10.553], [-6.45, 4.428, -10.094], [2.435, 3.634, -10.062], [-2.294, 4.109, -10.001], [0.031, 4.402, -8.61], [-8.578, 4.324, -8.466], [-4.38, 4.338, -8.361], [-4.309, 6.527, -6.879], [-0.005, 2.207, -6.982], [-0.022, 6.475, -6.883], [-2.168, 2.168, -5.366], [-2.168, 6.504, -5.366], [2.168, 2.168, -5.366], [-2.168, 4.336, -3.833], [-6.504, 4.336, -3.833], [2.168, 4.336, -3.833], [4.336, 4.336, -2.3], [0.0, 4.336, -2.3], [-4.336, 4.336, -2.3], [0.0, 2.168, -0.766], [0.0, 6.504, -0.766], [-4.336, 6.504, -0.766], [-2.168, 6.504, 0.766], [2.168, 2.168, 0.766], [-2.168, 2.168, 0.766], [-6.504, 4.336, 2.3], [2.168, 4.336, 2.3], [-2.168, 4.336, 2.3], [0.0, 4.336, 3.833], [-4.336, 4.336, 3.833], [0.0, 0.0, 3.833], [0.0, 6.504, 5.366], [-4.336, 6.504, 5.366], [0.0, 2.168, 5.366], [2.189, 2.098, 6.903], [-2.164, 2.148, 6.992], [-2.191, 6.538, 6.901], [2.872, 4.082, 8.524], [-6.594, 4.34, 8.544], [-2.079, 4.449, 8.604], [0.559, 5.909, 8.954], [-4.006, 8.366, 10.78], [-6.133, 6.208, 10.885], [-3.475, 5.69, 10.903], [-5.563, 3.46, 10.912], [-0.156, 2.385, 10.894], [1.897, 4.601, 10.989], [-0.761, 5.085, 11.003], [-2.896, 2.98, 10.988], [-7.274, 5.143, 13.026], [-5.103, 7.291, 13.053], [-2.405, 6.769, 13.059], [-4.56, 4.598, 13.071], [-1.836, 4.038, 13.129], [0.33, 6.223, 13.147], [-1.291, 1.316, 13.144], [0.87, 3.497, 13.16], [-5.653, 3.52, 15.318], [-2.934, 2.961, 15.352], [-3.476, 5.673, 15.33], [-4.002, 8.373, 15.342], [-0.218, 2.411, 15.363], [-0.764, 5.139, 15.358], [-6.177, 6.207, 15.333], [1.964, 4.571, 15.343], [-4.56, 4.598, 17.556], [-1.835, 4.026, 17.603], [-2.399, 6.762, 17.564], [-7.273, 5.131, 17.584], [0.879, 3.478, 17.609], [0.338, 6.201, 17.561], [-5.121, 7.311, 17.625], [-1.303, 1.327, 17.6]]}, "structure_relaxed_in_r2scan": {"lattice_angstrom": [[4.336, 4.336, 0.0], [-8.672, 4.336, 0.0], [-3.977, -0.526, 34.413]], "species": ["Mo", "Mo", "Mo", "Mo", "Mo", "Mo", "Mo", "Mo", "Ga", "Mo", "Mo", "Mo", "Mo", "Ga", "Ga", "Mo", "Ga", "Sb", "Sb", "Sb", "Ga", "Ga", "Ga", "Sb", "Sb", "Sb", "Ga", "Ga", "Ga", "Sb", "Sb", "Sb", "Ga", "Ga", "Ga", "Sb", "Sb", "Sb", "Ga", "Ga", "Ga", "Sb", "Sb", "Sb", "Ga", "Ga", "Ga", "Sb", "Sb", "Sb", "Ga", "Ga", "Ga", "Sb", "Sb", "Sb", "Ga", "Mo", "Mo", "Mo", "Mo", "Ga", "Mo", "Mo", "Mo", "Mo", "Mo", "Mo", "Mo", "Mo", "Mo", "Mo", "Mo", "Mo", "Mo", "Mo", "Mo", "Mo", "Mo", "Mo", "Mo", "Mo", "Mo", "Mo", "Mo", "Mo", "Mo", "Mo", "Mo"], "cartesian_positions_angstrom": [[-1.634, 4.013, -14.724], [-1.074, 1.332, -14.713], [0.526, 6.228, -14.72], [1.066, 3.525, -14.648], [-4.383, 4.603, -14.636], [-4.881, 7.26, -14.581], [-2.174, 6.714, -14.526], [-7.098, 5.133, -14.56], [-0.605, 5.096, -12.562], [2.22, 4.726, -12.572], [-2.673, 3.004, -12.564], [-5.358, 3.513, -12.462], [-3.898, 8.334, -12.371], [-0.014, 2.343, -12.443], [-3.461, 5.696, -12.268], [-6.074, 6.17, -12.351], [0.716, 5.935, -10.547], [-6.446, 4.475, -10.095], [2.468, 3.603, -10.1], [-2.306, 4.02, -10.001], [0.022, 4.389, -8.611], [-8.574, 4.342, -8.456], [-4.381, 4.335, -8.369], [-4.31, 6.526, -6.881], [-0.001, 2.222, -6.97], [-0.025, 6.473, -6.878], [-2.168, 2.168, -5.366], [-2.168, 6.504, -5.366], [2.168, 2.168, -5.366], [-2.168, 4.336, -3.833], [-6.504, 4.336, -3.833], [2.168, 4.336, -3.833], [4.336, 4.336, -2.3], [0.0, 4.336, -2.3], [-4.336, 4.336, -2.3], [0.0, 2.168, -0.766], [0.0, 6.504, -0.766], [-4.336, 6.504, -0.766], [-2.168, 6.504, 0.766], [2.168, 2.168, 0.766], [-2.168, 2.168, 0.766], [-6.504, 4.336, 2.3], [2.168, 4.336, 2.3], [-2.168, 4.336, 2.3], [0.0, 4.336, 3.833], [-4.336, 4.336, 3.833], [0.0, 0.0, 3.833], [0.0, 6.504, 5.366], [-4.336, 6.504, 5.366], [0.0, 2.168, 5.366], [2.183, 2.099, 6.904], [-2.166, 2.141, 6.996], [-2.188, 6.567, 6.897], [2.957, 4.017, 8.583], [-6.626, 4.356, 8.571], [-2.055, 4.469, 8.585], [0.658, 5.772, 8.95], [-3.927, 8.327, 10.841], [-6.1, 6.166, 10.902], [-3.462, 5.698, 10.88], [-5.523, 3.451, 10.909], [-0.152, 2.39, 10.92], [1.922, 4.58, 11.018], [-0.774, 5.111, 10.987], [-2.9, 3.039, 10.934], [-7.262, 5.143, 13.036], [-5.085, 7.285, 13.071], [-2.376, 6.767, 13.079], [-4.52, 4.584, 13.089], [-1.821, 4.031, 13.114], [0.35, 6.211, 13.142], [-1.261, 1.318, 13.156], [0.873, 3.513, 13.173], [-5.632, 3.512, 15.279], [-2.923, 2.955, 15.338], [-3.467, 5.678, 15.31], [-3.992, 8.371, 15.327], [-0.206, 2.422, 15.362], [-0.752, 5.139, 15.334], [-6.16, 6.21, 15.32], [1.992, 4.574, 15.33], [-4.546, 4.605, 17.525], [-1.817, 4.033, 17.563], [-2.374, 6.769, 17.533], [-7.251, 5.13, 17.548], [0.891, 3.484, 17.587], [0.362, 6.202, 17.512], [-5.111, 7.323, 17.581], [-1.29, 1.336, 17.579]]}}], "notes_on_the_results": {"notes": ["in cell 2 the two interfaces together are rich in the semiconductor's anions, as the search could choose among a face's endings and add atoms; a real contact with fewer to draw on could have another barrier", "the chemical potentials given are in the middle of the range that the two crystals allow; the search could add or remove atoms at those, as if from a reservoir, and the interface energy includes what that gained; had the two crystals been their only source, with pure elements left over, the same cells would give about 1.3 J/m², or less if those elements reacted in turn", "at hole barriers under −0.07 eV the Fermi level is inside r²SCAN's own valence band, whose holes may hold the barrier up", "the calculated gap is 0.2 to 0.4 eV narrower than the measured one"]}, "run_times": ["structure search with the learned potential PET-MAD, 4 runs (64 to 164 atoms): 429 to 645 s each on 16 vCPUs (AMD EPYC, Intel Xeon).", "r²SCAN relaxation in our DFT code, 4 runs (64 to 164 atoms): 95 to 657 s each on 16 vCPUs (AMD EPYC, Intel Xeon).", "r²SCAN single point in our DFT code (164 atoms): 509 s on 60 vCPUs (AMD EPYC).", "r²SCAN single point in our DFT code, 3 runs (64 to 128 atoms): 47 to 193 s each on 16 vCPUs (AMD EPYC)."]}